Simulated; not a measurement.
{"material": "amorphous SiO₂/largely crystalline HfO₂ with an oxide layer of 75% Cs and 25% Pb", "family": "dipole layers between amorphous silica and largely crystalline hafnia", "design": {"dopant": "Cs", "codopant": "Pb", "share": 25}, "added_cations_1e14_per_cm2": {"Cs": 5.44, "Pb": 1.81}, "method": "Learned potentials made this structure. NEP89 quenched the two films, and PET-MAD relaxed them, and then, with every mass set to 25 u, melted the middle of the stack at 5000 K, held it at 3200 K for 4.5 ps, cooled it to 1400 K in 9 ps and then to 100 K, and relaxed it. r²SCAN at 500 eV (PAW, Γ point, dipole correction) then relaxed it for up to 12 steps, towards 0.12 eV/Å. Atoms tagged 0 stayed where the potentials put them, and those tagged 2 moved as one body. The undoped stacks' and crystalline oxides' values were calculated beforehand in the DFT code, with the same PAW files. A threshold shift is the vacuum step of a blank, which is the same stack with a layer of HfO₂, less this stack's.", "check_against_measurements": "This method missed its check: for six elements, differences between mean shifts were 0.32 V off, where 0.25 was allowed and predicting no change gives 0.44. That supports a large change's direction, and not its size. The other quantities are unchecked. No measured shift was compared for Cs. No measured shift was compared for Pb.", "limits": "There is no silicon channel, gate metal or fixed charge, and the layer was put at the interface by hand. The potentials have no explicit long-range electrostatics. PET-MAD's energies favour large dipoles more than r²SCAN's do, so it probably exaggerates differences between layers. The slab's free faces can set its gap. The melt's height is fixed by an assumed volume for each oxide, which the added thickness mostly repeats.", "note": "This is one small glass. Its step scatters from glass to glass by 0.6 to 1.2 V, depending on the layer, so only the mean of many is a prediction. A state's shares are as the DFT code divides it among the atoms, and another division would give other shares.", "zero_of_the_shifts": "The blank only adds HfO₂ to HfO₂, which should shift nothing, yet its vacuum step lies 0.26 ± 0.05 V from that of the stack with no layer, for an unknown cause. So the zero of these shifts is unsure by about that much, and those from the blank were mostly more negative than the measured ones.", "threshold_shift_of_all_cells_V": {"mean": -2.036, "standard_error": 0.105, "cells": 127, "mean_from_the_stack_with_no_layer": -1.767}, "r2SCAN": {"vacuum_step_hafnia_less_silica_eV": 0.328, "slab_gap_eV": 2.859, "highest_filled_state_shares": {"O": 0.93, "Si": 0.03, "Hf": 0.0, "Cs": 0.04, "Pb": 0.0}, "lowest_empty_state_shares": {"O": 0.35, "Si": 0.02, "Hf": 0.01, "Cs": 0.06, "Pb": 0.56}, "threshold_shift_V": -1.473, "largest_force_left_eV_per_angstrom": 0.103, "dopants": {"Cs": {"effective_coordination_number": 4.92, "oxygen_bond_angstrom": 3.047, "share_of_its_oxygens_on_Si": 0.6, "share_of_its_oxygens_on_Hf": 0.52}, "Pb": {"effective_coordination_number": 2.49, "oxygen_bond_angstrom": 2.254, "share_of_its_oxygens_on_Si": 0.8, "share_of_its_oxygens_on_Hf": 0.2}}, "Si_O_Si_bridges": 43, "oxygens_on_one_Si": 10, "O_O_bonds": 0}, "structure_from_the_learned_potentials": {"cell_angstrom": [10.5, 10.5, 30.0], "elements": "O O O O O O O O O Si O O Si Si O Si Si Si O O O O O O O Si O O O O O Si O O O O O O O O O O Si Si Si O Si O O O Si O O O Si Si O O Si Si Si O Si O Si Si O O Si O Si Si O Hf O O Hf Hf Hf O O Hf Hf O O O O Hf O O O O Hf Hf Hf Hf Hf O O O O Hf Hf O O O Hf O Hf O O O Hf Hf O O Hf O O Hf O Hf O O O Hf Hf O O O O O O Hf O O O O O O O O O O Cs Cs O Pb Cs O Cs Pb O Cs Cs O O", "tags": "0110111011010100010100100010011100100001110011011111110100010000010011112111221212211112112211111122211222221222112122222212122111112212221211111111111111111", "positions_angstrom": [[2.528, 2.356, 7.658], [4.356, 9.346, 9.457], [9.016, 0.233, 10.414], [9.384, 2.866, 5.385], [2.638, 2.739, 12.202], [9.224, 8.058, 14.217], [0.7, 0.562, 16.419], [5.701, 1.542, 8.043], [4.245, 2.116, 10.177], [1.56, 7.836, 9.807], [9.777, 0.232, 5.655], [0.662, 6.664, 10.48], [1.121, 2.605, 8.432], [1.917, 1.315, 15.681], [4.651, 5.591, 5.115], [5.046, 5.304, 8.269], [5.757, 1.38, 6.43], [9.623, 9.466, 9.655], [10.267, 6.33, 7.47], [8.694, 1.84, 12.493], [6.161, 8.542, 7.773], [0.676, 4.146, 8.275], [2.726, 8.081, 10.915], [8.3, 8.687, 6.103], [2.06, 7.514, 8.256], [2.782, 2.344, 6.039], [2.839, 0.257, 11.211], [6.246, 7.569, 5.33], [6.214, 5.723, 7.238], [8.992, 8.059, 10.153], [0.734, 9.247, 9.873], [9.518, 6.608, 10.67], [2.756, 3.814, 5.351], [6.211, 10.37, 5.956], [6.906, 1.98, 10.36], [10.495, 1.789, 7.59], [9.468, 9.701, 8.109], [2.093, 6.323, 5.946], [4.251, 1.66, 5.817], [4.741, 9.21, 12.142], [1.463, 2.147, 9.945], [6.437, 8.24, 10.406], [6.706, 8.83, 6.276], [8.045, 3.649, 5.971], [3.66, 9.407, 10.92], [3.263, 4.362, 16.392], [3.29, 5.213, 5.934], [6.916, 7.873, 12.934], [1.838, 5.142, 14.22], [4.815, 6.653, 9.163], [1.808, 4.357, 15.634], [5.582, 4.037, 9.148], [6.992, 10.392, 11.987], [9.02, 6.347, 12.154], [1.117, 7.121, 6.985], [7.94, 1.104, 11.341], [1.428, 1.684, 5.39], [7.371, 4.934, 5.143], [9.78, 4.975, 8.237], [2.806, 1.881, 10.872], [6.162, 5.963, 5.632], [6.855, 2.518, 5.995], [9.676, 9.382, 6.538], [8.59, 4.231, 7.411], [10.389, 1.69, 5.959], [5.448, 8.163, 9.138], [3.717, 4.89, 7.464], [0.492, 8.458, 6.293], [6.376, 8.911, 11.875], [9.129, 5.375, 9.67], [5.65, 2.412, 9.417], [8.25, 6.989, 13.566], [3.527, 9.054, 24.885], [3.714, 3.422, 18.101], [2.045, 1.074, 19.167], [2.59, 0.391, 14.545], [1.778, 2.653, 24.455], [1.779, 7.902, 24.452], [0.207, 4.377, 18.639], [7.03, 6.613, 24.821], [4.05, 2.738, 20.72], [3.528, 5.238, 23.354], [5.279, 7.901, 24.453], [3.201, 9.368, 17.52], [8.869, 0.498, 19.111], [0.668, 4.812, 16.656], [7.03, 5.388, 21.222], [0.032, 10.488, 23.354], [3.127, 1.725, 16.738], [0.095, 5.146, 21.229], [0.026, 3.803, 24.878], [5.277, 9.368, 23.065], [2.06, 2.136, 20.825], [5.355, 1.089, 20.529], [5.334, 4.39, 20.726], [2.759, 9.577, 19.46], [8.599, 1.671, 20.792], [4.924, 10.078, 19.218], [0.029, 6.614, 24.821], [3.53, 1.363, 24.827], [1.779, 4.117, 23.063], [9.674, 9.174, 20.13], [4.52, 0.316, 17.306], [8.781, 9.372, 23.061], [1.781, 1.391, 22.873], [8.782, 6.643, 22.867], [8.778, 2.651, 24.448], [0.029, 9.055, 24.879], [0.153, 1.084, 18.336], [7.026, 3.802, 24.874], [5.275, 1.389, 22.867], [7.03, 1.362, 24.818], [8.863, 6.227, 20.678], [1.797, 6.43, 20.709], [5.278, 6.64, 22.869], [1.22, 6.113, 18.888], [5.277, 2.652, 24.448], [8.778, 4.12, 23.06], [8.784, 1.392, 22.865], [0.028, 5.237, 23.353], [1.781, 6.639, 22.869], [7.029, 10.486, 23.352], [10.291, 0.18, 21.304], [3.529, 3.804, 24.88], [0.661, 9.443, 18.851], [7.028, 5.237, 23.352], [3.529, 10.486, 23.358], [10.478, 2.506, 20.2], [5.532, 0.076, 15.662], [5.043, 4.71, 18.81], [3.549, 5.288, 21.248], [3.386, 0.323, 21.174], [1.781, 9.366, 23.061], [8.78, 7.904, 24.449], [7.114, 0.219, 21.209], [3.528, 6.612, 24.824], [0.029, 1.362, 24.824], [5.276, 4.118, 23.058], [0.075, 7.658, 20.961], [7.029, 9.053, 24.878], [6.798, 2.698, 20.559], [9.992, 2.734, 17.61], [8.92, 5.134, 19.02], [8.197, 7.886, 19.81], [0.41, 9.93, 12.864], [4.924, 5.358, 12.888], [2.12, 3.618, 19.261], [0.712, 3.786, 12.839], [8.33, 0.165, 15.191], [7.568, 5.796, 14.335], [5.89, 7.422, 18.186], [4.603, 0.855, 13.812], [5.113, 1.948, 18.395], [0.965, 7.76, 16.269], [7.623, 4.052, 16.499], [3.028, 7.917, 20.34], [1.445, 2.779, 15.072]]}, "structure_after_r2SCAN": {"cell_angstrom": [10.5, 10.5, 30.0], "elements": "O O O O O O O O O Si O O Si Si O Si Si Si O O O O O O O Si O O O O O Si O O O O O O O O O O Si Si Si O Si O O O Si O O O Si Si O O Si Si Si O Si O Si Si O O Si O Si Si O Hf O O Hf Hf Hf O O Hf Hf O O O O Hf O O O O Hf Hf Hf Hf Hf O O O O Hf Hf O O O Hf O Hf O O O Hf Hf O O Hf O O Hf O Hf O O O Hf Hf O O O O O O Hf O O O O O O O O O O Cs Cs O Pb Cs O Cs Pb O Cs Cs O O", "tags": "0110111011010100010100100010011100100001110011011111110100010000010011112111221212211112112211111122211222221222112122222212122111112212221211111111111111111", "positions_angstrom": [[2.528, 2.356, 7.658], [4.351, 9.349, 9.449], [9.004, 0.231, 10.408], [9.384, 2.866, 5.385], [2.627, 2.743, 12.189], [9.13, 8.019, 14.266], [0.647, 0.516, 16.338], [5.701, 1.542, 8.043], [4.21, 2.109, 10.143], [1.555, 7.838, 9.807], [9.777, 0.232, 5.655], [0.658, 6.664, 10.47], [1.121, 2.605, 8.432], [1.871, 1.262, 15.615], [4.651, 5.591, 5.115], [5.046, 5.304, 8.269], [5.757, 1.38, 6.43], [9.624, 9.468, 9.66], [10.267, 6.33, 7.47], [8.674, 1.853, 12.478], [6.161, 8.542, 7.773], [0.676, 4.146, 8.275], [2.723, 8.081, 10.908], [8.3, 8.687, 6.103], [2.06, 7.514, 8.256], [2.782, 2.344, 6.039], [2.824, 0.251, 11.202], [6.246, 7.569, 5.33], [6.214, 5.723, 7.238], [8.999, 8.053, 10.137], [0.734, 9.249, 9.86], [9.514, 6.603, 10.672], [2.756, 3.814, 5.351], [6.211, 10.37, 5.956], [6.871, 1.94, 10.364], [10.495, 1.789, 7.59], [9.468, 9.701, 8.109], [2.093, 6.323, 5.946], [4.251, 1.66, 5.817], [4.736, 9.215, 12.127], [1.446, 2.132, 9.934], [6.441, 8.248, 10.394], [6.706, 8.83, 6.276], [8.045, 3.649, 5.971], [3.655, 9.41, 10.914], [3.257, 4.28, 16.333], [3.29, 5.213, 5.934], [6.866, 7.818, 12.921], [1.797, 5.113, 14.207], [4.803, 6.661, 9.142], [1.788, 4.308, 15.611], [5.581, 4.028, 9.129], [7.015, 10.353, 11.999], [9.02, 6.365, 12.156], [1.117, 7.121, 6.985], [7.926, 1.087, 11.346], [1.428, 1.684, 5.39], [7.371, 4.934, 5.143], [9.78, 4.975, 8.237], [2.786, 1.875, 10.872], [6.162, 5.963, 5.632], [6.855, 2.518, 5.995], [9.676, 9.382, 6.538], [8.59, 4.231, 7.411], [10.389, 1.69, 5.959], [5.444, 8.166, 9.141], [3.717, 4.89, 7.464], [0.492, 8.458, 6.293], [6.363, 8.889, 11.88], [9.127, 5.372, 9.666], [5.629, 2.405, 9.423], [8.199, 6.944, 13.573], [3.43, 8.976, 24.827], [3.634, 3.337, 18.085], [1.972, 1.026, 19.097], [2.548, 0.373, 14.447], [1.681, 2.575, 24.397], [1.681, 7.824, 24.395], [0.131, 4.316, 18.621], [6.932, 6.535, 24.764], [3.953, 2.665, 20.642], [3.43, 5.16, 23.296], [5.181, 7.823, 24.396], [3.133, 9.322, 17.44], [8.783, 0.443, 19.041], [0.651, 4.741, 16.634], [6.939, 5.317, 21.155], [-0.066, 10.41, 23.296], [3.074, 1.653, 16.673], [0.003, 5.076, 21.158], [-0.072, 3.726, 24.82], [5.179, 9.29, 23.007], [1.97, 2.057, 20.782], [5.264, 1.01, 20.496], [5.24, 4.315, 20.696], [2.67, 9.527, 19.387], [8.502, 1.592, 20.742], [4.829, 10.015, 19.174], [-0.068, 6.536, 24.763], [3.432, 1.286, 24.769], [1.681, 4.039, 23.005], [9.586, 9.109, 20.064], [4.462, 0.254, 17.253], [8.683, 9.294, 23.003], [1.683, 1.313, 22.815], [8.684, 6.565, 22.809], [8.681, 2.573, 24.39], [-0.068, 8.978, 24.821], [0.07, 1.039, 18.28], [6.928, 3.724, 24.816], [5.177, 1.311, 22.809], [6.932, 1.284, 24.76], [8.766, 6.172, 20.624], [1.717, 6.375, 20.66], [5.181, 6.562, 22.812], [1.143, 6.053, 18.836], [5.179, 2.574, 24.39], [8.68, 4.043, 23.002], [8.686, 1.314, 22.807], [-0.07, 5.159, 23.295], [1.683, 6.561, 22.812], [6.931, 10.408, 23.294], [10.19, 0.111, 21.242], [3.431, 3.727, 24.823], [0.576, 9.4, 18.787], [6.93, 5.16, 23.295], [3.431, 10.409, 23.301], [10.392, 2.423, 20.127], [5.476, 0.101, 15.587], [4.95, 4.63, 18.777], [3.448, 5.215, 21.189], [3.282, 0.252, 21.116], [1.684, 9.288, 23.003], [8.682, 7.826, 24.392], [7.029, 0.14, 21.146], [3.43, 6.534, 24.767], [-0.069, 1.285, 24.767], [5.178, 4.041, 23.001], [-0.025, 7.594, 20.895], [6.931, 8.976, 24.82], [6.696, 2.617, 20.524], [9.914, 2.687, 17.541], [8.842, 5.093, 18.953], [8.107, 7.824, 19.737], [0.414, 9.694, 12.922], [4.794, 5.392, 13.335], [2.031, 3.554, 19.221], [0.67, 3.714, 12.872], [8.301, 0.22, 15.164], [7.541, 5.717, 14.308], [5.708, 7.358, 18.295], [4.553, 0.926, 13.783], [5.037, 1.875, 18.351], [0.836, 7.67, 16.328], [7.487, 4.021, 16.593], [2.93, 7.871, 20.273], [1.417, 2.74, 15.018]]}, "run_times": ["melt and quench of 2 cells with the learned potential PET-MAD, 64 runs (157 atoms): 2,016 to 4,639 s each on 4 vCPUs (AMD EPYC, Intel Xeon).", "r²SCAN relaxation, 127 runs (157 atoms): 111 to 1,214 s each on 16 vCPUs (AMD EPYC, Intel Xeon).", "HSE06 single point, 4 runs (157 atoms): 427 to 659 s each on 16 vCPUs (AMD EPYC)."]}